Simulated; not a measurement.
{"formula": "ZrCoSn", "space_group": "P-62m", "property": "surface energy and work function", "of": {"face": "(1 1 -2 1)", "terminations": ["CoSn, with ZrSn2 at 0.54 Å beneath it as cut", "2 Co, with 2 Zr at 0.27 Å beneath it as cut"]}, "method": {"name": "r²SCAN on a slab", "program": "dft"}, "notes": ["Those differ slightly, which adds to the error of any difference between the runs, and can by itself fail a check.", "The cut breaks 14.4 Zr–Sn (3.03 to 3.07 Å), 11.2 Zr–Co (2.82 to 2.84 Å), 8.0 Co–Sn (2.61 to 2.66 Å) and 4.8 Zr–Zr (3.60 Å) bonds per nm², for the two new faces together.", "The slab's two sides differ, so its energy and stress are their means, and any pair of numbers is in the order of the terminations.", "The slab is bare and stoichiometric. A learned potential (PET-OMat) chose its cut and starting positions, from which r²SCAN relaxed it, with its middle held.", "The values leave out spin–orbit coupling.", "The remaining notes are on the crystal's structure and ground state.", "r²SCAN puts the magnetic metals Cr, Fe and Co too low in energy beside many of their compounds, so one that has been made can seem unstable, most of all where that element is among its competing phases.", "r²SCAN can give a metal moments that are too large, or that the real one lacks, and can choose the wrong order."], "caution": "Some of these results are doubtful; see the notes after them.", "values": {"mean_surface_energy_J_per_m2": null, "work_function_eV": null}, "structure": {"cell": {"a": 7.137, "c": 3.598}, "sites": [["Zr", "3f", 0.3945, 0, 0], ["Co", "1a", 0, 0, 0], ["Co", "2d", "1/3", "2/3", 0.5], ["Sn", "3g", 0.736, 0, 0.5]], "relaxed_in": "r²SCAN", "starting_structure": "a measured one from the Crystallography Open Database", "slab": {"atoms": 45, "thickness_A": 12.7, "surface_cell": {"a": 7.99, "b": 7.99, "gamma": 101.3}}}, "ground_state": {"method": "r²SCAN", "program": "dft", "energy_above_hull_meV_per_atom": 20, "magnetic_order": "antiferromagnetic"}, "notes_on_the_results": {"notes": ["The slab, or the cell that it's set against, may not have kept the crystal's state of spins and orbitals. So its figures are unreliable, and none is given as a value."], "on_the_method": {"known_error": "None applies, since it gives no value."}}, "run_times": {"this_property": ["The learned potential PET-OMat, first guess at the structure, which DFT may not use (9 atoms): 10 s on 4 vCPUs (Intel Xeon).", "The learned potential PET-OMat, screening and relaxations of candidate slabs, 3 runs (at most 96 atoms): from 32 s (1 face) to 4.0 min (11 faces) on 16 vCPUs (AMD EPYC), summing to 5.3 min.", "r²SCAN relaxation in a fixed cell (45 atoms, 25 k-points, spin-polarised, cell with vacuum, 7 steps): 1.9 h on 16 vCPUs (AMD EPYC).", "r²SCAN relaxation in a fixed cell (36 atoms, 33 k-points, spin-polarised, cell with vacuum, 7 steps): 1.9 h on 32 vCPUs (AMD EPYC).", "r²SCAN single point, 7 runs (spin-polarised): from 38 s (9 atoms, 1,216 k-points) to 30 min (45 atoms, 49 k-points, cell with vacuum) on 16 vCPUs (AMD EPYC), summing to 44 min.", "r²SCAN relaxation in a fixed cell, 2 runs (spin-polarised, cell with vacuum): 2.1 min (27 atoms, 36 k-points, 7 steps) and 2.6 min (18 atoms, 66 k-points, 6 steps) on 16 vCPUs (AMD EPYC).", "r²SCAN single point, with its SCF unconverged (18 atoms, 128 k-points, spin-polarised, cell with vacuum): 21 min on 16 vCPUs (AMD EPYC).", "r²SCAN single point (18 atoms, 128 k-points, spin-polarised, cell with vacuum): 14 min on 32 vCPUs (AMD EPYC).", "r²SCAN relaxation in a fixed cell, with its SCF unconverged (36 atoms, 33 k-points, spin-polarised, cell with vacuum, 2 steps): 48 min on 16 vCPUs (AMD EPYC).", "Together these used 130 vCPU-hours.", "These runs were for 4 cuts of its faces together."]}}